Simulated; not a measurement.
{"formula": "BaPt2Si", "space_group": "Pnma", "property": "optical response and colour of a metal", "method": {"name": "r²SCAN", "program": "dft", "known_error": "In our tests on 21 metals, its reflectance near 633 nm missed the measured one by 4 percentage points in the median, but by 19 to 28 in copper, TiN and AuAl₂, and in an earlier test by 38 in VN."}, "notes": ["The spectrum is that of independent particles, without local fields or spin–orbit coupling. The free electrons' damping isn't calculated, but taken as 0.1 eV. The transitions between bands are smeared by 0.1 eV, and their lifetimes, which would smooth peaks and dips, are left out.", "A reflectance is a flat surface's at normal incidence, and the colour is that of its mirror reflection in daylight. They and ε are means over polarisations. The film is free-standing and has that mean ε, and the sunlight is AM1.5G. The sphere is far smaller than the wavelength, and a value for a range is a mean over photon energy. The dip is the lowest clear local minimum from 390 to 750 nm, and its place is only rough.", "The lowest plasmon is taken as the first energy at which ε₁ rises through zero with an ε₂ under 2, or under 5 if that zero is sharp. The strongest peak of energy loss can lie far higher. Over 8 eV ε₁ often grazes zero, so the plasmon can be many eV wide, and another zero could have counted. Its energy hasn't been tested against measurement."], "values": {"unscreened_plasma_energy_of_free_electrons_eV": 2.32, "least_unscreened_plasma_energy_over_polarisations_eV": 1.79, "polarisation_of_plasmon_and_onset": "along b", "lowest_plasmon_eV": 11.97, "interband_onset_eV": null, "reflectance_percent": {"450 nm": 37, "550 nm": 47, "633 nm": 51, "650 nm": 52}, "permittivity_at_633_nm": {"ε1": -0.55, "ε2": 16}, "dip_in_reflectance": {"wavelength_nm": 450, "reflectance_percent": 37}, "interband_ε2": {"0.5 eV": 44, "0.75 eV": 28, "1 eV": 23, "1.25 eV": 21, "1.5 eV": 23, "2 eV": 15, "3 eV": 11, "5 eV": 5.9}, "plasmonic_quality_−ε1/ε2_at_633_nm": 0.04, "colour_CIELAB": {"L*": 74, "a*": -2, "b*": 10, "C*": 10}, "sunlight_absorbed_by_an_opaque_piece_percent": 48, "daylight_through_a_10_nm_film_percent": 32, "width_of_hyperbolic_range_eV": 0.0, "absorption_of_a_small_sphere_in_water_um2_per_um3": {"400 to 700 nm": 19, "700 to 1350 nm": 6.1}, "mean_interband_ε2_from_800_to_2500_nm": 26}, "structure": {"cell": {"a": 7.4, "b": 4.431, "c": 11.042}, "sites": [["Ba", "4c", 0.1439, 0.25, 0.1244], ["Pt", "4c", 0.1017, 0.25, 0.4392], ["Pt", "4c", 0.1645, 0.25, 0.8059], ["Si", "4c", 0.4706, 0.25, 0.8629]], "relaxed_in": "r²SCAN", "starting_structure": "a calculated one from the Alexandria database"}, "ground_state": {"method": "r²SCAN", "program": "dft", "energy_above_hull_meV_per_atom": 25, "magnetic_order": "none"}, "notes_on_the_results": {"notes": ["The free electrons' plasma energy is 2.32 eV (1.8 along a, 3.1 along b and 1.8 along c). The plasmon is given for light polarised along b, where the crystal conducts best. That polarisation's ε₁ first rises through zero at 2.19 eV, but with an ε₂ of 9.9 that is too damped to count as a plasmon. The lowest zero that is sharp, or has little loss, is the plasmon at 11.97 eV.", "Up to 8 eV, the mean ε₂ of the transitions between bands has a local peak of 12 at 3.0 eV. For light polarised along b, the ε₂ of the transitions between bands is already over 1 at 0.3 eV, the lowest energy that is looked at, so no onset is given. A clear window, in which it stays under 1 just above the plasmon, is looked for only where the plasmon lies under 5 eV.", "At 633 nm, by axis, ε is 2.4 + 18i along a, −2.5 + 9.9i along b and −1.6 + 19i along c. Depending on the polarisation, it reflects 50% along a, 48% along b and 55% along c, a contrast of 7 points.", "Between 0.5 and 5 eV, a small sphere of it in water absorbs with its most prominent peak at 2.63 eV, where its cross-section for each volume is 25 μm² per μm³ and ε is 0.83 + 8.2i for the polarisation that absorbs most. By 5 eV that cross-section has risen further, to 72. The sphere's plasmon needs ε₁ near −3.5 and a small ε₂.", "From 0.32 eV to 2.70 eV, ε₁ is negative for one polarisation and positive for another, and that is the widest of several such stretches. But to count as hyperbolic it has to be larger in size than ε₂ in both, and no such range is 0.05 eV wide. Within that stretch it comes nearest at 0.88 eV, where ε is 14 + 23i along a, −20 + 22i along b and 10 + 28i along c."]}, "run_times": {"this_property": ["r²SCAN single point with independent-particle optics (16 atoms, 168 k-points, 84-point k-mesh for the optics, 263 bands, k·p interpolation between the k-points): 4.5 min on 4 vCPUs (AMD EPYC)."]}}